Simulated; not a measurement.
{"formula": "Ti3Mn2In", "space_group": "P4/mmm", "property": "plasma frequency and Fermi velocity", "method": {"name": "r²SCAN", "program": "The DFT code and BoltzTraP2 26.3.1", "known_error": "In our tests on 28 metals, its plasma frequencies missed the measured ones by 13% in the median and were mostly too high, most of all in the magnets Fe and FeSn, at 1.7 and 2.6 times the measured."}, "notes": ["BoltzTraP2 interpolated the bands from 528 irreducible k-points. The sums over the Fermi surface are at 300 K, without spin–orbit coupling. The plasma frequency is Drude's, unscreened. All electrons are taken to have one mean free path λ, which isn't calculated. Correlations that make electrons heavier are left out."], "structure": {"cell": {"a": 3.057, "c": 9.637}, "sites": [["Ti", "1a", 0, 0, 0], ["Ti", "2g", 0, 0, 0.2916], ["Mn", "2h", 0.5, 0.5, 0.1591], ["In", "1d", 0.5, 0.5, 0.5]], "relaxed_in": "r²SCAN", "starting_structure": "a calculated one from the Open Quantum Materials Database"}, "values": {"plasma_frequency_eV": 2.7, "rms_fermi_velocity_1e5_m_per_s": 3.28, "resistivity_times_mean_free_path_1e-16_ohm_m2": 23.6, "lowest_plasma_frequency_eV": 1.27, "highest_plasma_frequency_eV": 3.18, "resistivity_times_mean_free_path_along_best_axis_1e-16_ohm_m2": 16.8, "resistivity_times_mean_free_path_along_worst_axis_1e-16_ohm_m2": 117}, "ground_state": {"method": "r²SCAN", "program": "dft", "energy_above_hull_meV_per_atom": 46, "magnetic_order": "none"}, "notes_on_the_results": {"notes": ["The plasma frequency is 3.18 eV in the ab plane and 1.27 along c, with a root mean square of 2.70. On their own k-mesh, these sums have 0.39 states per eV and atom at the Fermi level.", "The resistivity times λ is 16.8 × 10⁻¹⁶ Ω m² in the ab plane and 117 along c, with a harmonic mean of 23.6."]}, "run_times": {"this_property": ["r²SCAN single point with band energies, 4 runs (6 atoms, 486 k-points): from 13 s (bands at 90 k-points) to 20 s (bands at 320 k-points) on 4 vCPUs (AMD EPYC), summing to 65 s.", "r²SCAN single point with band energies (6 atoms, 486 k-points, bands at 528 k-points): 12 s on 16 vCPUs (AMD EPYC).", "BoltzTraP2, band interpolation and Boltzmann transport, 3 runs (6 atoms, 7 bands): from 3 s (90 irreducible k-points) to 4 s (528 irreducible k-points) on 4 vCPUs (Intel Xeon), summing to 10 s.", "Together these used 8.2 vCPU-minutes."]}}